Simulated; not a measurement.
{"formula": "CsLuMgSe3", "space_group": "Cmcm", "property": "refractive index and optical absorption", "method": {"name": "r²SCAN+rVV10 by independent particles, moved to HSE06's gap, without excitons, local fields, phonons or spin–orbit coupling", "program": "dft", "known_error": "In our tests on 54 crystals with direct gaps over 1.2 eV, it missed the refractive index measured below the gap by 3% on average, while Abbe numbers were about a quarter too high, and absorption near the edge was often only half the measured."}, "notes": ["The onsets share the error of HSE06's gap. In our tests on 150 semiconductors to which it gave 1 to 4 eV, HSE06 missed the measured gap by 0.3 eV on average, and was up to about 1 eV too narrow in ionic ones.", "Coordinates of k are in the reciprocal axes of the conventional cell.", "The remaining notes are on the crystal's structure and ground state.", "The gap in r²SCAN+rVV10 is typically 20 to 30% too narrow, by our tests."], "caution": "Some of these results are doubtful; see the notes after them.", "structure": {"cell": {"a": 4.164, "b": 15.82, "c": 10.932}, "sites": [["Cs", "4c", 0, 0.2604, 0.25], ["Lu", "4a", 0, 0, 0], ["Mg", "4c", 0, 0.5408, 0.25], ["Se", "4c", 0, 0.9465, 0.25], ["Se", "8f", 0, 0.3828, 0.5484]], "relaxed_in": "r²SCAN+rVV10", "starting_structure": "a calculated one, made by putting other elements into a structure from the Materials Project or the Crystallography Open Database and relaxing it with the learned potential PET-OMat"}, "values": {"refractive_index_at_long_wavelengths": 2.2, "electronic_permittivity": 4.85, "refractive_index_at_589_nm": 2.31, "refractive_index_at_589_nm_by_polarisation": {"along a": 2.35, "along b": 2.24, "along c": 2.33}, "birefringence_at_long_wavelengths": 0.085, "birefringence_at_589_nm": 0.115, "abbe_number": 15, "onset_of_direct_absorption_at_1_per_μm_eV": 3.44, "onset_above_band_gap_eV": 0.1, "onset_of_direct_absorption_at_10_per_μm_eV": 4.07, "direct_absorption_at_589_nm_per_μm": 0, "efficiency_of_an_ideal_solar_cell_0.5_μm_thick_by_direct_absorption_percent": 1.4}, "ground_state": {"method": "r²SCAN+rVV10", "program": "dft", "energy_above_hull_meV_per_atom": 11, "magnetic_order": "none"}, "notes_on_the_results": {"notes": ["Every transition is moved up by 0.51 eV, which makes the least direct gap 3.42 eV, as in HSE06. The band gap in HSE06 is 3.35 eV, and without phonons nothing is absorbed between the two.", "The transition across r²SCAN+rVV10's least direct gap, at the zone-boundary point k = (0, 1, 0), is allowed: its Kane energy 2|p|²/m is 1.89 eV, as a mean over polarisations (5.7 along a, 0.00 along b and 0.00 along c).", "Some polarisation reaches 1 per μm at 3.42 eV, and at 3.91 eV all of them do, a spread of 0.49 eV. By axis, it is first reached at 3.42 eV along a, 3.79 eV along b and 3.91 eV along c.", "Up to 10 eV, the mean ε₂, smoothed by 0.1 eV, has peaks of 7.3 at 4.9 eV and 7.6 at 6.9 eV.", "Spin–orbit coupling, which is left out, narrows the least direct gap by 0.12 eV, and may move the onsets by as much."]}, "run_times": {"this_property": ["HSE06 single point with band energies (12 atoms, 48 k-points, bands at 1 k-point): 39 s on 16 vCPUs (Intel Xeon).", "r²SCAN+rVV10 single point with independent-particle optics (12 atoms, 81 k-points, 166 bands, k·p interpolation between the k-points): 2.9 min on 4 vCPUs (Intel Xeon).", "r²SCAN+rVV10 single point with independent-particle optics (12 atoms, 81 k-points, 1 k-point for the optics, 37 empty bands): 51 s on 4 vCPUs (Intel Xeon).", "Together these used 25 vCPU-minutes."]}}